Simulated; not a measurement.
{"case": "Ge in place of Si at the interface of SiO₂ on Si(001), abrupt model", "method": "The results below are calculated by density functional theory, and not measured. Each follows the name of its functional. The learned potential PET-MAD relaxed 287 starting structures. From its lowest, r²SCAN in our DFT code (PAW, 500 eV, Gaussian smearing of 0.1 eV) relaxed 15 to 0.02 eV/Å on a shifted 3×3 k-mesh, and gave the listed sites' values on 6×6. The slab has a dipole correction. Its two ends are held, at the distance that PET-MAD's relaxation or else the clean cell gave, unless r²SCAN's stress across it was over 0.3 GPa and so reset that. HSE06, also in our DFT code, ran on the whole cell at r²SCAN's structures. Its value is its difference from r²SCAN on 3×3, added to r²SCAN's. Taking that on 2×2 instead moves the energies and shifts that are given by up to 0.01 eV. For the lower density, only each region's lowest site, and any undistorted rival of a distorted one, were relaxed again by r²SCAN in a wider cell, with spin where they had it and values on 2×2. The meshes leave a change of under about 0.03 eV between the densities unresolved. A site has spin only where a moment is given. Nothing has spin–orbit coupling.", "check_against_measurements": "This method failed its check against measurements: at Si/SiO₂, r²SCAN missed six segregation energies from silicon's interior by 0.46 eV (root mean square), binding all five donors and acceptors 0.4 to 0.5 eV too weakly, and HSE06 did no better. Four energies that involve the oxide's interior put the dopant 2.5 to 4.6 eV too high there, and five potential steps missed measured changes in the band offset, mostly at unknown densities of dopant, by 1.06 eV, against 0.64 eV for guessing no change. No measurement tested the offsets themselves, which site is lowest, or any interface but SiO₂ on Si and on SiC.", "numerical_checks": "In 13 cases at insulators, r²SCAN single points in VASP came within 0.06 eV of our DFT code's for one segregation energy each and any shift, and a finer k-mesh moved those by up to 0.03 eV. A longer search found one lower site for that energy, of N by 0.18 eV, and a form of Se in Si that only a dense sheet can take.", "limits": "This is one ordered interface at 0 K, with one dopant atom in each cell. It has no steps, dislocations, vacancies, clusters or second phases, which can dominate a real sample, and nothing tests whether so much of the dopant would dissolve.", "interface": "Calculated figures here are r²SCAN's, unless another method is named. The slab has 29 Å of Si(001), at r²SCAN's lattice constant (a = 5.444 Å), under 15 Å of SiO₂. The oxide is one small network of SiO₄ tetrahedra, of about 2.2 g/cm³ on average, which stands in for the glass but repeats with the cell. The middle of its widest cage is about 2.9 Å from the nearest atom. No bond dangles, and hydrogen closes both outer faces. The cell has four Si atoms that bond both to O and to the semiconductor, with which they are counted. They lie in one plane, and each has two O neighbours. Two O atoms each bridge two of them. It is from 288 networks that were annealed by switching bonds under a model of springs. Of the denser ones with this bonding, the learned potential PET-MAD picked and annealed four of low energy, and r²SCAN's energies chose among those. A real interface has many local structures, and this is only one. It was relaxed in r²SCAN with its top free, and its outer atoms at both ends are held from then on. Two dozen coolings of 3 ps with PET-MAD, which began at 700 to 1900 K, reached no lower structure (by more than 0.015 eV, once r²SCAN had relaxed the nearest).", "definitions": "The segregation energy is that of the cell with Ge on the lowest site found at the interface, less that with it on the lowest found in one side's interior, both in place of Si. It is negative where the dopant prefers the interface, which reaches from about 3.9 Å under the boundary to 4.3 Å over it. The boundary is the height at which Si, below, meets SiO₂. The energies in sites count from that lowest site at the interface. Every cell is neutral and has one dopant, so in an interior too the dopants form a sheet. Its carriers can pass to the other side, 1 to 2 nm away, so that reference isn't a bulk crystal's at a set Fermi level. The shift, or potential step, is the rise that the dopant gives to the bands of SiO₂ against those of Si, from the electrostatic potential at each side's deep atoms. Ge was also tried in place of O or as an interstitial, with DFT only where the potential put that near the lowest. Sites that replace different atoms are compared at the chemical potentials that the crystals Si and SiO₂ set, which is the oxygen-poor limit, with silica or germania in the quartz form.", "dopant_density_in_1e14_per_cm2": 1.69, "segregation_energy_eV": {"from the interior of Si": {"r2SCAN": -0.06, "HSE06": -0.05}, "from the interior of SiO₂": {"r2SCAN": null, "HSE06": null}}, "potential_step_eV": {"r2SCAN": -0.02, "HSE06": -0.02}, "lowest_site_at_the_interface": {"relaxed_in": "r2SCAN", "place": "the second atomic layer of Si", "sort": "in place of Si", "height_over_the_boundary_A": -1.7, "neighbours": "4 Si at 2.38 to 2.41 Å", "replaces_atom": 8}, "partition_energy_eV": {"inside SiO₂ less inside Si": {"r2SCAN": null, "HSE06": null}}, "at_a_lower_density_in_r2SCAN": {"dopant_density_in_1e14_per_cm2": 0.42, "segregation_energy_eV": {"from the interior of Si": -0.06, "from the interior of SiO₂": null}, "potential_step_eV": -0.01, "neighbours_at_the_interface": "4 Si at 2.38 to 2.41 Å"}, "sites": [{"relaxed_in": "r2SCAN", "place": "the interior of Si", "sort": "in place of Si", "height_over_the_boundary_A": -12.7, "neighbours": "4 Si at 2.39 Å", "replaces_atom": 40, "counts_as_the_interface": false, "energy_eV": {"r2SCAN": 0.06, "HSE06": 0.05}}, {"relaxed_in": "r2SCAN", "place": "the sixth atomic layer of Si", "sort": "in place of Si", "height_over_the_boundary_A": -7.3, "neighbours": "4 Si at 2.39 to 2.40 Å", "replaces_atom": 21, "counts_as_the_interface": false, "energy_eV": {"r2SCAN": 0.06}}, {"relaxed_in": "r2SCAN", "place": "the third atomic layer of Si", "sort": "in place of Si", "height_over_the_boundary_A": -3.2, "neighbours": "4 Si at 2.38 to 2.41 Å", "replaces_atom": 11, "counts_as_the_interface": true, "energy_eV": {"r2SCAN": 0.06}, "potential_step_eV": {"r2SCAN": 0.0}}, {"relaxed_in": "r2SCAN", "place": "the second atomic layer of Si", "sort": "in place of Si", "height_over_the_boundary_A": -1.8, "neighbours": "4 Si at 2.38 to 2.39 Å", "replaces_atom": 7, "counts_as_the_interface": true, "energy_eV": {"r2SCAN": 0.02}, "potential_step_eV": {"r2SCAN": -0.03}}, {"relaxed_in": "r2SCAN", "place": "the second atomic layer of Si", "sort": "in place of Si", "height_over_the_boundary_A": -1.8, "neighbours": "4 Si at 2.37 to 2.39 Å", "replaces_atom": 6, "counts_as_the_interface": true, "energy_eV": {"r2SCAN": 0.02, "HSE06": 0.02}, "potential_step_eV": {"r2SCAN": -0.02, "HSE06": -0.02}}, {"relaxed_in": "r2SCAN", "place": "the second atomic layer of Si", "sort": "in place of Si", "height_over_the_boundary_A": -1.7, "neighbours": "4 Si at 2.38 to 2.41 Å", "replaces_atom": 8, "counts_as_the_interface": true, "energy_eV": {"r2SCAN": 0.0, "HSE06": 0.0}, "potential_step_eV": {"r2SCAN": -0.02, "HSE06": -0.02}}, {"relaxed_in": "r2SCAN", "place": "the first atomic layer of Si", "sort": "in place of Si", "height_over_the_boundary_A": -0.5, "neighbours": "2 O at 1.79 to 1.80 Å and 2 Si at 2.39 Å", "replaces_atom": 4, "counts_as_the_interface": true, "energy_eV": {"r2SCAN": 1.63}, "potential_step_eV": {"r2SCAN": 0.34}}, {"relaxed_in": "r2SCAN", "place": "the interior of SiO₂", "sort": "in place of Si", "height_over_the_boundary_A": 8.1, "neighbours": "4 O at 1.72 to 1.75 Å", "replaces_atom": 110, "counts_as_the_interface": false, "energy_eV": {"r2SCAN": 3.87}}, {"relaxed_in": "r2SCAN", "place": "the interior of SiO₂", "sort": "in place of O", "height_over_the_boundary_A": 8.4, "neighbours": "1 O at 2.29 Å and 2 Si at 2.38 to 2.40 Å", "replaces_atom": 161, "moved_off_that_site_A": 1.4, "counts_as_the_interface": false, "energy_eV": {"r2SCAN": 2.76}, "raises_the_upper_ends_levels_against_the_lowers_by_eV": {"r2SCAN": -0.49}}, {"relaxed_in": "r2SCAN", "place": "the interior of SiO₂", "sort": "in place of Si", "height_over_the_boundary_A": 9.1, "neighbours": "4 O at 1.72 to 1.75 Å", "replaces_atom": 107, "counts_as_the_interface": false, "energy_eV": {"r2SCAN": 3.85, "HSE06": 3.75}}], "change_in_an_electrons_potential_energy": {"about": "In r²SCAN, with the dopant on that lowest site: the median over the other atoms in slices of 4 Å, against the deep atoms of Si.", "height_over_the_boundary_A": [-29, -26, -22, -18, -14, -10, -6, -2, 3, 7, 10, 14], "eV": [0.0, 0.0, 0.0, 0.0, 0.0, 0.0, 0.0, -0.02, -0.03, -0.02, -0.02, -0.02]}, "why_null": ["For r²SCAN's segregation energy from SiO₂, HSE06's segregation energy from SiO₂, r²SCAN's partition energy, HSE06's partition energy and the lower density's energy from SiO₂: such values for the interior of SiO₂ missed measurements by 2.5 eV or more, so the calculated energies in the oxide are given only in sites."], "structures": {"about": "Cartesian positions in Å, both relaxed in r²SCAN. The doped one has the lowest site at the interface, and began from PET-MAD's relaxed structure. Atoms count from 1.", "cell": [[7.6995, 0.0, 0.0], [0.0, 7.6995, 0.0], [0.0, 0.0, 59.0747]], "boundary_z": 36.48, "held_atoms": [81, 82, 83, 84, 85, 86, 87, 88, 89, 90, 91, 92, 93, 94, 95, 96, 103, 106, 109, 113, 117, 118, 119, 120, 122, 126, 132, 148, 150, 155], "clean": ["Si 3.843 2.349 35.931", "Si 3.910 5.507 36.017", "Si 7.666 1.525 35.892", "Si 0.000 6.081 36.007", "Si 5.747 1.912 34.605", "Si 5.798 5.778 34.652", "Si 1.916 1.953 34.639", "Si 1.952 5.795 34.719", "Si 5.817 3.858 33.279", "Si 5.726 7.686 33.264", "Si 1.970 0.003 33.310", "Si 1.887 3.890 33.304", "Si 3.845 3.860 31.965", "Si 3.836 7.684 31.887", "Si 0.009 0.011 31.967", "Si 0.009 3.881 31.897", "Si 3.846 1.942 30.580", "Si 3.842 5.756 30.556", "Si 0.011 1.927 30.582", "Si 0.001 5.809 30.562", "Si 5.778 1.935 29.223", "Si 5.774 5.785 29.205", "Si 1.927 1.933 29.210", "Si 1.921 5.780 29.196", "Si 5.781 3.855 27.851", "Si 5.770 0.014 27.851", "Si 1.930 0.010 27.845", "Si 1.918 3.853 27.842", "Si 3.852 3.856 26.491", "Si 3.852 0.011 26.482", "Si 7.698 0.009 26.491", "Si 7.697 3.853 26.480", "Si 3.851 1.935 25.123", "Si 3.852 5.781 25.127", "Si 7.698 1.928 25.121", "Si 7.698 5.783 25.127", "Si 5.774 1.931 23.760", "Si 5.775 5.781 23.764", "Si 1.925 1.932 23.763", "Si 1.925 5.781 23.766", "Si 5.775 3.856 22.401", "Si 5.774 0.005 22.401", "Si 1.926 0.005 22.403", "Si 1.924 3.857 22.403", "Si 3.849 3.856 21.041", "Si 3.849 0.005 21.039", "Si 0.000 0.005 21.041", "Si 0.000 3.856 21.040", "Si 3.850 1.930 19.680", "Si 3.849 5.779 19.678", "Si 0.000 1.930 19.680", "Si 0.000 5.780 19.679", "Si 5.775 1.929 18.319", "Si 5.775 5.779 18.318", "Si 1.925 1.929 18.318", "Si 1.925 5.779 18.317", "Si 5.775 3.854 16.957", "Si 5.775 0.004 16.957", "Si 1.925 0.004 16.957", "Si 1.925 3.854 16.956", "Si 3.850 3.853 15.596", "Si 3.850 0.003 15.595", "Si 0.000 0.003 15.596", "Si 0.000 3.853 15.595", "Si 3.850 1.928 14.234", "Si 3.850 5.777 14.235", "Si 0.000 1.928 14.234", "Si 0.000 5.778 14.234", "Si 5.775 1.927 12.873", "Si 5.775 5.777 12.874", "Si 1.925 1.927 12.873", "Si 1.925 5.777 12.874", "Si 5.775 3.852 11.513", "Si 5.775 0.002 11.513", "Si 1.925 0.002 11.513", "Si 1.925 3.852 11.513", "Si 3.850 3.850 10.153", "Si 3.850 0.000 10.153", "Si 7.700 0.000 10.153", "Si 7.700 3.850 10.153", "Si 3.850 1.925 8.796", "Si 3.850 5.775 8.796", "Si 0.000 1.925 8.796", "Si 0.000 5.775 8.796", "Si 5.775 1.925 7.435", "Si 5.775 5.775 7.435", "Si 1.925 1.925 7.435", "Si 1.925 5.775 7.435", "H 5.775 0.771 6.500", "H 5.775 3.079 6.500", "H 5.775 6.929 6.500", "H 5.775 4.621 6.500", "H 1.925 3.079 6.500", "H 1.925 0.771 6.500", "H 1.925 4.621 6.500", "H 1.925 6.929 6.500", "Si 2.503 0.457 43.244", "Si 2.191 3.413 42.902", "Si 4.037 0.150 38.207", "Si 5.508 4.362 40.157", "Si 4.369 4.125 49.252", "Si 5.080 4.545 43.106", "Si 2.013 3.015 51.055", "Si 2.470 4.147 39.978", "Si 6.377 7.444 40.085", "Si 1.561 7.623 50.669", "Si 7.018 1.248 45.543", "Si 1.193 6.640 45.684", "Si 6.255 0.644 50.595", "Si 7.571 4.039 44.654", "Si 5.582 0.017 43.004", "Si 5.006 1.425 47.889", "Si 6.701 3.592 51.201", "Si 0.070 3.739 38.158", "Si 3.050 6.673 48.126", "Si 1.749 7.223 40.291", "H 6.533 4.315 52.465", "H 2.274 3.100 52.499", "H 2.160 6.969 51.837", "H 5.153 7.504 51.079", "O 2.300 6.230 46.774", "O 3.147 3.852 50.273", "O 1.985 6.841 49.324", "O 1.953 0.068 41.785", "O 5.694 1.403 46.439", "O 6.261 2.039 51.434", "O 0.322 0.186 46.231", "O 2.261 3.235 41.296", "O 6.003 3.924 44.262", "O 5.458 6.111 43.092", "O 6.636 3.599 39.301", "O 7.649 7.562 50.820", "O 7.560 2.498 37.176", "O 2.856 0.152 39.306", "O 0.103 2.668 45.480", "O 6.081 0.992 49.020", "O 3.902 3.915 36.449", "O 7.693 7.671 36.447", "O 3.782 0.385 47.885", "O 0.258 7.572 39.765", "O 0.201 5.372 45.500", "O 6.602 0.662 44.080", "O 5.896 5.915 40.153", "O 3.508 4.247 43.390", "O 1.961 5.629 40.343", "O 6.090 0.429 41.524", "O 5.486 3.861 41.692", "O 0.554 3.650 50.724", "O 3.995 6.453 37.362", "O 2.066 1.465 50.578", "O 1.931 7.089 44.309", "O 3.784 1.404 37.243", "O 7.637 5.158 37.368", "O 4.124 5.525 48.493", "O 5.765 4.254 50.058", "O 0.829 4.162 43.343", "O 5.475 0.402 38.914", "O 4.458 2.914 48.187", "O 4.105 0.566 43.270", "O 1.557 3.595 38.774", "O 2.056 1.963 43.591", "O 4.027 4.136 39.540"], "doped": ["Si 3.852 2.340 35.910", "Si 3.940 5.495 36.018", "Si 7.666 1.534 35.871", "Si -0.021 6.093 36.008", "Si 5.752 1.911 34.578", "Si 5.803 5.777 34.630", "Si 1.921 1.952 34.618", "Ge 1.957 5.795 34.719", "Si 5.821 3.857 33.253", "Si 5.730 7.685 33.238", "Si 1.975 0.019 33.275", "Si 1.891 3.873 33.269", "Si 3.850 3.857 31.936", "Si 3.842 7.685 31.858", "Si 0.012 0.012 31.939", "Si 0.011 3.877 31.868", "Si 3.854 1.941 30.547", "Si 3.845 5.755 30.528", "Si 0.009 1.926 30.549", "Si 0.005 5.808 30.535", "Si 5.781 1.934 29.186", "Si 5.777 5.784 29.177", "Si 1.930 1.931 29.181", "Si 1.924 5.778 29.168", "Si 5.784 3.856 27.819", "Si 5.773 0.011 27.818", "Si 1.933 0.008 27.815", "Si 1.921 3.852 27.812", "Si 3.854 3.855 26.459", "Si 3.854 0.009 26.450", "Si 7.702 0.007 26.459", "Si 7.700 3.852 26.448", "Si 3.853 1.934 25.091", "Si 3.853 5.779 25.094", "Si 7.700 1.927 25.089", "Si 7.702 5.782 25.093", "Si 5.776 1.929 23.727", "Si 5.777 5.780 23.730", "Si 1.927 1.930 23.729", "Si 1.928 5.780 23.732", "Si 5.777 3.855 22.367", "Si 5.775 0.004 22.367", "Si 1.928 0.004 22.368", "Si 1.926 3.855 22.368", "Si 3.851 3.854 21.006", "Si 3.851 0.003 21.004", "Si 0.002 0.004 21.006", "Si 0.002 3.854 21.005", "Si 3.851 1.929 19.643", "Si 3.851 5.778 19.643", "Si 0.002 1.928 19.644", "Si 0.002 5.779 19.643", "Si 5.776 1.928 18.281", "Si 5.776 5.778 18.281", "Si 1.926 1.928 18.281", "Si 1.926 5.778 18.281", "Si 5.776 3.853 16.919", "Si 5.776 0.003 16.919", "Si 1.926 0.003 16.919", "Si 1.926 3.852 16.919", "Si 3.851 3.852 15.557", "Si 3.851 0.002 15.557", "Si 0.001 0.002 15.557", "Si 0.001 3.852 15.557", "Si 3.850 1.927 14.195", "Si 3.850 5.777 14.195", "Si 0.001 1.927 14.195", "Si 0.001 5.777 14.195", "Si 5.775 1.926 12.833", "Si 5.775 5.776 12.833", "Si 1.926 1.926 12.833", "Si 1.926 5.776 12.833", "Si 5.775 3.851 11.472", "Si 5.775 0.001 11.472", "Si 1.925 0.001 11.472", "Si 1.925 3.851 11.471", "Si 3.850 3.850 10.111", "Si 3.850 0.000 10.111", "Si 7.700 0.000 10.111", "Si 7.700 3.850 10.111", "Si 3.850 1.925 8.752", "Si 3.850 5.775 8.752", "Si 0.000 1.925 8.752", "Si 0.000 5.775 8.752", "Si 5.775 1.925 7.391", "Si 5.775 5.775 7.391", "Si 1.925 1.925 7.391", "Si 1.925 5.775 7.391", "H 5.775 0.771 6.456", "H 5.775 3.079 6.456", "H 5.775 6.929 6.456", "H 5.775 4.621 6.456", "H 1.925 3.079 6.456", "H 1.925 0.771 6.456", "H 1.925 4.621 6.456", "H 1.925 6.929 6.456", "Si 2.506 0.454 43.234", "Si 2.189 3.409 42.886", "Si 4.047 0.143 38.196", "Si 5.511 4.358 40.145", "Si 4.369 4.124 49.251", "Si 5.080 4.541 43.095", "Si 2.013 3.015 51.055", "Si 2.472 4.143 39.961", "Si 6.380 7.441 40.079", "Si 1.561 7.623 50.669", "Si 7.020 1.247 45.537", "Si 1.196 6.638 45.677", "Si 6.255 0.644 50.595", "Si 7.573 4.037 44.643", "Si 5.584 0.013 42.998", "Si 5.008 1.424 47.887", "Si 6.701 3.592 51.201", "Si 0.069 3.746 38.145", "Si 3.050 6.672 48.123", "Si 1.756 7.219 40.278", "H 6.533 4.315 52.465", "H 2.274 3.100 52.499", "H 2.160 6.969 51.837", "H 5.153 7.504 51.079", "O 2.300 6.229 46.770", "O 3.147 3.852 50.273", "O 1.986 6.843 49.322", "O 1.964 0.061 41.772", "O 5.699 1.405 46.438", "O 6.261 2.039 51.434", "O 0.324 0.183 46.224", "O 2.257 3.232 41.279", "O 6.004 3.921 44.252", "O 5.454 6.108 43.084", "O 6.641 3.595 39.294", "O 7.649 7.562 50.820", "O 7.559 2.519 37.147", "O 2.857 0.151 39.286", "O 0.106 2.666 45.469", "O 6.082 0.990 49.019", "O 3.925 3.901 36.443", "O 7.679 7.683 36.440", "O 3.785 0.382 47.880", "O 0.261 7.566 39.758", "O 0.204 5.369 45.489", "O 6.602 0.657 44.076", "O 5.894 5.913 40.140", "O 3.508 4.240 43.375", "O 1.969 5.626 40.328", "O 6.096 0.423 41.519", "O 5.490 3.859 41.682", "O 0.554 3.650 50.724", "O 4.023 6.436 37.366", "O 2.066 1.465 50.578", "O 1.934 7.088 44.301", "O 3.794 1.384 37.215", "O 7.622 5.175 37.372", "O 4.123 5.523 48.492", "O 5.765 4.254 50.058", "O 0.829 4.160 43.331", "O 5.479 0.407 38.912", "O 4.458 2.913 48.187", "O 4.108 0.568 43.264", "O 1.559 3.600 38.753", "O 2.052 1.959 43.575", "O 4.030 4.126 39.528"]}, "run_times": ["r²SCAN relaxation in our DFT code, 17 runs (162 to 163 atoms): 82 to 611 s each on 16 vCPUs (AMD EPYC).", "search of the dopant's sites with the learned potential PET-MAD (162 atoms): 783 s on 16 vCPUs (AMD EPYC).", "r²SCAN single point in our DFT code, 23 runs (2 to 162 atoms): 4 to 288 s each on 16 vCPUs (AMD EPYC, Intel Xeon).", "HSE06 single point in our DFT code, 5 runs (162 atoms): 130 to 182 s each on 32 vCPUs (AMD EPYC).", "HSE06 single point in our DFT code, 5 runs (162 atoms): 88 to 106 s each on 16 vCPUs (AMD EPYC).", "r²SCAN relaxation in our DFT code, 4 runs (648 atoms): 198 to 1,404 s each on 60 vCPUs (AMD EPYC, Intel Xeon).", "r²SCAN single point in our DFT code, 4 runs (648 atoms): 123 to 432 s each on 32 vCPUs (AMD EPYC).", "r²SCAN band edges of a bulk crystal in our DFT code, 2 runs (2 atoms): 4 to 5 s each on 16 vCPUs (AMD EPYC).", "HSE06 band edges of a bulk crystal in our DFT code (2 atoms): 6 s on 16 vCPUs (AMD EPYC)."]}